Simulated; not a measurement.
{"material": "amorphous Al₀.₉Sm₀.₁O₁.₅ on GaN", "family": "amorphous insulators on GaN and silicon carbide", "design": {"channel": "GaN", "host": "Al", "guest": "Sm", "share": 0.1, "nitrogen": 0}, "what": "one cell of amorphous Al₀.₉Sm₀.₁O₁.₅", "formula": "Al43Sm5O72", "method": "Quenched from the melt with the learned potential PET-MAD, which also gave the vibrations, and relaxed with its cell in r²SCAN (our DFT code). The gap with vibrations is from one snapshot, so its difference from the gap at rest is noisy. A gap is at Γ. It passes over one filled level for every 20 anions, and up to as many empty ones that are spread over fewer than ten atoms. Our DFT code is version 0.2.0, and VASP is version 6.6.1, in our patched build r10. PET-MAD gives forces in two ways, as the gradient of its energy and by a quicker direct prediction, which needn't agree with it. This cell was quenched with the gradient, and the glasses in the method's own check against measurements with the direct forces. The optical permittivity is from r²SCAN in VASP.", "check_against_measurements": {"summary": "Barriers for holes were compared with 18 photoemission values from three groups, mostly of simple oxides on GaN. A change of insulator within one group's values was 0.63 eV off, against 1.03 eV for predicting no change, but among the metal oxides alone it was hardly better than predicting no change. Barriers for electrons failed the same check (1.6 eV off, no better than no change), and oxynitrides, the interface's own dipole and the other properties are unchecked.", "properties": {"barrier for holes": {"bar": "missed, with an error in a change of 0.63 eV, where 0.5 was allowed and predicting no change gives 1.03", "least_change_taken_as_resolved": "0.65 eV"}}, "failed": {"barrier for electrons": "an error in a change of 1.63 eV, against a bar of 0.50 and 1.60 for predicting no change"}}, "known_limit": "Against 12 measured cases on GaN and SiC, ten of this method's conduction edges were within about 0.8 eV, as often high as low. MgO's was about 3 eV too low, and that of an oxide of Al and Ti 1.5 eV too high. So a change in the barrier for electrons between insulators was no better than predicting none. Where our DFT code holds a lanthanide's 4f shell in the core, it uses pslibrary's PAW files with an added f projector. That projector was set by agreement with VASP, so a repeat in VASP isn't wholly independent.", "caveats": ["The learned potential treated Sm as Y. DFT has Sm with its 4f shell in the core, so the edges leave out any 4f levels.", "By our own rule, a cell is partly crystallised if its cations' strongest Bragg peak is over half a perfect crystal's. Glassy ones have 0.15 to 0.4 of it, and some lie between.", "The hybrid's gaps of these glasses can miss those of real films by about 2 eV either way. Silica's is 9.9 eV against a measured 8.9 (Afanas'ev and Stesmans, 2000), and MgO's barriers on GaN are 2.3 eV for holes and 0.1 for electrons, against a measured 1.2 and 2.8 (Supardan and colleagues, 2019)."], "quench_ps": 13.8, "partly_crystallised": false, "density_g_cm3": 3.584, "optical_permittivity_zz": 2.849, "gap_ev": {"r2scan": 4.316, "hse06": 5.352, "dielectric_dependent_pbe0": 7.089, "dielectric_dependent_pbe0_with_vibrations": 6.917}, "cations": {"Al": {"anions_around": 4.372, "median_bond_angstrom": 1.797}, "Sm": {"anions_around": 7.2, "median_bond_angstrom": 2.399}}, "largest_force_left_ev_angstrom": 0.046, "structure_from_learned_potential": {"lattice_angstrom": [[11.22, 0.0, 0.0], [0.0, 11.22, 0.0], [0.0, 0.0, 11.22]], "sites_fractional": [["O", 0.6598, 0.3735, 0.3978], ["Al", 0.3085, 0.2865, 0.1048], ["Al", 0.7693, 0.3795, 0.1269], ["Al", 0.2672, 0.3837, 0.3919], ["Al", 0.2203, 0.9976, 0.1665], ["O", 0.0891, 0.728, 0.4829], ["O", 0.1073, 0.3392, 0.6353], ["O", 0.8348, 0.522, 0.3093], ["O", 0.423, 0.4895, 0.366], ["Al", 0.5051, 0.0036, 0.8213], ["O", 0.0323, 0.6464, 0.2457], ["Al", 0.8897, 0.6056, 0.195], ["O", 0.5027, 0.4337, 0.6019], ["O", 0.8176, 0.5453, 0.8199], ["Al", 0.006, 0.2667, 0.7363], ["Al", 0.4181, 0.5391, 0.5226], ["O", 0.598, 0.8136, 0.1433], ["Al", 0.408, 0.0936, 0.0221], ["O", 0.2392, 0.6129, 0.1291], ["Al", 0.4946, 0.2935, 0.7001], ["O", 0.985, 0.1439, 0.0766], ["O", 0.7847, 0.9477, 0.0985], ["O", 0.3464, 0.3383, 0.754], ["O", 0.9707, 0.9303, 0.9317], ["O", 0.2606, 0.348, 0.2362], ["O", 0.634, 0.039, 0.7441], ["Al", 0.4698, 0.8671, 0.0693], ["O", 0.3742, 0.974, 0.1355], ["Al", 0.647, 0.3992, 0.5531], ["O", 0.5248, 0.984, 0.976], ["O", 0.8377, 0.7269, 0.52], ["O", 0.4163, 0.6864, 0.5698], ["Al", 0.2397, 0.4109, 0.6642], ["O", 0.9321, 0.2582, 0.4415], ["O", 0.4341, 0.871, 0.7565], ["O", 0.2376, 0.5252, 0.7811], ["O", 0.0389, 0.0289, 0.4929], ["O", 0.1186, 0.2099, 0.8485], ["Al", 0.8085, 0.88, 0.2371], ["Al", 0.3474, 0.4443, 0.872], ["O", 0.2668, 0.3978, 0.9964], ["O", 0.6183, 0.3988, 0.1628], ["Al", 0.8895, 0.0341, 0.0196], ["Al", 0.0031, 0.3804, 0.517], ["Al", 0.1597, 0.7377, 0.208], ["Sm", 0.0449, 0.2586, 0.2545], ["Al", 0.7409, 0.848, 0.499], ["Al", 0.9855, 0.7426, 0.5936], ["Al", 0.9097, 0.48, 0.9326], ["O", 0.6965, 0.8526, 0.3472], ["O", 0.9426, 0.3321, 0.8805], ["O", 0.6604, 0.6452, 0.9956], ["O", 0.5585, 0.2915, 0.8442], ["Al", 0.7261, 0.7949, 0.0411], ["O", 0.4459, 0.1649, 0.6259], ["O", 0.3844, 0.9976, 0.4746], ["Al", 0.115, 0.6183, 0.8149], ["Al", 0.7894, 0.5877, 0.4423], ["O", 0.6515, 0.2668, 0.6323], ["O", 0.1839, 0.8727, 0.3026], ["O", 0.8003, 0.9727, 0.5689], ["O", 0.2204, 0.8636, 0.6306], ["Al", 0.1573, 0.4937, 0.0622], ["Al", 0.2384, 0.1156, 0.8103], ["O", 0.274, 0.4807, 0.532], ["Al", 0.7072, 0.6599, 0.8469], ["Al", 0.8759, 0.5228, 0.6663], ["O", 0.4792, 0.4834, 0.9481], ["O", 0.953, 0.5328, 0.5074], ["O", 0.8628, 0.5015, 0.0793], ["O", 0.2089, 0.9675, 0.859], ["Sm", 0.8311, 0.9547, 0.773], ["O", 0.8984, 0.368, 0.6612], ["Al", 0.0653, 0.9701, 0.3494], ["O", 0.495, 0.582, 0.1784], ["Al", 0.0413, 0.251, 0.9812], ["Al", 0.1053, 0.9737, 0.626], ["O", 0.4199, 0.7423, 0.9959], ["Sm", 0.5939, 0.0618, 0.5513], ["Sm", 0.7466, 0.2457, 0.8084], ["O", 0.6379, 0.6178, 0.3672], ["O", 0.2335, 0.6415, 0.3441], ["Al", 0.362, 0.6128, 0.2572], ["O", 0.8123, 0.0973, 0.9018], ["Al", 0.8879, 0.1017, 0.5225], ["Al", 0.3212, 0.1249, 0.5396], ["O", 0.7625, 0.8044, 0.8841], ["Al", 0.0855, 0.5932, 0.3979], ["O", 0.2515, 0.1416, 0.0674], ["Al", 0.5091, 0.6196, 0.0259], ["O", 0.9921, 0.8755, 0.6783], ["O", 0.1306, 0.0848, 0.2651], ["O", 0.7401, 0.5206, 0.5782], ["O", 0.1037, 0.4242, 0.3889], ["Al", 0.576, 0.483, 0.2904], ["O", 0.2775, 0.2479, 0.4606], ["O", 0.9265, 0.1392, 0.6788], ["Al", 0.5835, 0.7493, 0.2901], ["O", 0.7474, 0.1363, 0.4357], ["O", 0.0, 0.6274, 0.7075], ["O", 0.5994, 0.6667, 0.7427], ["O", 0.3867, 0.1078, 0.8602], ["Al", 0.1114, 0.8747, 0.942], ["O", 0.6, 0.8547, 0.5645], ["O", 0.821, 0.7391, 0.1599], ["Al", 0.5186, 0.7648, 0.6617], ["O", 0.2086, 0.0947, 0.6562], ["O", 0.4286, 0.7534, 0.3105], ["Al", 0.565, 0.3474, 0.9973], ["O", 0.4565, 0.2431, 0.0636], ["O", 0.8404, 0.2834, 0.2257], ["O", 0.9261, 0.9307, 0.3118], ["Al", 0.2775, 0.8507, 0.7733], ["O", 0.0556, 0.5527, 0.9459], ["Sm", 0.3033, 0.816, 0.456], ["Al", 0.7808, 0.2709, 0.3679], ["O", 0.1758, 0.7543, 0.8545], ["O", 0.0671, 0.3649, 0.0905], ["O", 0.7256, 0.3356, 0.9835], ["O", 0.1531, 0.8621, 0.092]]}, "structure_after_r2scan": {"lattice_angstrom": [[11.206, -0.046, -0.161], [-0.046, 11.09, -0.178], [-0.161, -0.178, 11.429]], "sites_fractional": [["O", 0.677, 0.3775, 0.3998], ["Al", 0.3073, 0.3063, 0.1032], ["Al", 0.7686, 0.3735, 0.127], ["Al", 0.2512, 0.3853, 0.3932], ["Al", 0.2282, 0.0208, 0.1429], ["O", 0.096, 0.6986, 0.5016], ["O", 0.1035, 0.3418, 0.645], ["O", 0.9251, 0.5884, 0.3288], ["O", 0.4487, 0.4964, 0.3746], ["Al", 0.5036, 0.0048, 0.8215], ["O", 0.0528, 0.6396, 0.1404], ["Al", 0.9062, 0.6215, 0.1819], ["O", 0.5097, 0.4386, 0.6067], ["O", 0.8085, 0.5326, 0.8262], ["Al", 0.0086, 0.2594, 0.7411], ["Al", 0.4201, 0.5344, 0.5254], ["O", 0.6002, 0.8231, 0.1492], ["Al", 0.4132, 0.107, 0.016], ["O", 0.2664, 0.624, 0.1373], ["Al", 0.4914, 0.3035, 0.6963], ["O", 0.9914, 0.1419, 0.0731], ["O", 0.7799, 0.9545, 0.0964], ["O", 0.345, 0.3441, 0.7615], ["O", 0.967, 0.9182, 0.9386], ["O", 0.2684, 0.3568, 0.2397], ["O", 0.6256, 0.0455, 0.7424], ["Al", 0.4773, 0.8812, 0.0688], ["O", 0.3825, 0.9935, 0.1296], ["Al", 0.6501, 0.4005, 0.5527], ["O", 0.5293, 0.9943, 0.9741], ["O", 0.8461, 0.7302, 0.5236], ["O", 0.407, 0.6818, 0.5783], ["Al", 0.2384, 0.4135, 0.6706], ["O", 0.9271, 0.2382, 0.4453], ["O", 0.4288, 0.8712, 0.7573], ["O", 0.2362, 0.5329, 0.7815], ["O", 0.0423, 0.0086, 0.4824], ["O", 0.1231, 0.2158, 0.8527], ["Al", 0.7919, 0.8961, 0.2403], ["Al", 0.3402, 0.4539, 0.8791], ["O", 0.259, 0.4167, 0.0015], ["O", 0.6223, 0.4019, 0.1663], ["Al", 0.8895, 0.0311, 0.0175], ["Al", 0.9972, 0.3613, 0.5263], ["Al", 0.1666, 0.7474, 0.1705], ["Sm", 0.0521, 0.2461, 0.2577], ["Al", 0.7364, 0.8399, 0.5013], ["Al", 0.9908, 0.7391, 0.6015], ["Al", 0.9067, 0.4756, 0.9384], ["O", 0.6907, 0.8517, 0.3525], ["O", 0.9406, 0.3259, 0.8865], ["O", 0.6588, 0.6439, 0.0048], ["O", 0.5576, 0.3049, 0.8385], ["Al", 0.7272, 0.7962, 0.0443], ["O", 0.4333, 0.1845, 0.6085], ["O", 0.3746, 0.9965, 0.4754], ["Al", 0.1085, 0.6178, 0.8163], ["Al", 0.8131, 0.5875, 0.446], ["O", 0.6476, 0.2651, 0.625], ["O", 0.1479, 0.8282, 0.303], ["O", 0.7964, 0.9724, 0.5641], ["O", 0.2087, 0.8761, 0.6321], ["Al", 0.1449, 0.5142, 0.0733], ["Al", 0.2414, 0.1252, 0.8044], ["O", 0.2846, 0.4577, 0.537], ["Al", 0.6978, 0.6488, 0.8562], ["Al", 0.8695, 0.5121, 0.6736], ["O", 0.4746, 0.49, 0.958], ["O", 0.9418, 0.5098, 0.5229], ["O", 0.8573, 0.5003, 0.0852], ["O", 0.2046, 0.9774, 0.8532], ["Sm", 0.8224, 0.9399, 0.7693], ["O", 0.8904, 0.3512, 0.6695], ["Al", 0.0606, 0.9563, 0.3363], ["O", 0.5072, 0.5968, 0.1914], ["Al", 0.0464, 0.2541, 0.9846], ["Al", 0.0884, 0.9922, 0.6311], ["O", 0.4247, 0.7521, 0.999], ["Sm", 0.5809, 0.0609, 0.5421], ["Sm", 0.7438, 0.2443, 0.8044], ["O", 0.6766, 0.6126, 0.3505], ["O", 0.2295, 0.5812, 0.3546], ["Al", 0.3625, 0.6044, 0.2706], ["O", 0.8207, 0.0922, 0.8954], ["Al", 0.8898, 0.0832, 0.5024], ["Al", 0.3062, 0.129, 0.5298], ["O", 0.7574, 0.7958, 0.8904], ["Al", 0.0743, 0.573, 0.4059], ["O", 0.2505, 0.1573, 0.0618], ["Al", 0.5068, 0.6274, 0.0383], ["O", 0.9915, 0.8749, 0.6819], ["O", 0.1424, 0.0627, 0.2596], ["O", 0.7386, 0.5288, 0.5802], ["O", 0.0884, 0.4071, 0.4002], ["Al", 0.588, 0.4837, 0.2948], ["O", 0.2459, 0.2341, 0.4365], ["O", 0.9619, 0.1185, 0.667], ["Al", 0.5821, 0.7378, 0.2846], ["O", 0.7355, 0.1238, 0.4212], ["O", 0.989, 0.6252, 0.7134], ["O", 0.5848, 0.6587, 0.7571], ["O", 0.3887, 0.113, 0.8576], ["Al", 0.1124, 0.8824, 0.9336], ["O", 0.6054, 0.8404, 0.5796], ["O", 0.8233, 0.7507, 0.1659], ["Al", 0.5141, 0.7581, 0.6701], ["O", 0.2081, 0.1065, 0.6538], ["O", 0.4292, 0.7473, 0.3285], ["Al", 0.5636, 0.3547, 0.9923], ["O", 0.4534, 0.2587, 0.058], ["O", 0.8425, 0.2909, 0.2332], ["O", 0.9107, 0.9709, 0.3055], ["Al", 0.2702, 0.8557, 0.768], ["O", 0.052, 0.5449, 0.9362], ["Sm", 0.2864, 0.8074, 0.462], ["Al", 0.7795, 0.2583, 0.3664], ["O", 0.1736, 0.7581, 0.8511], ["O", 0.0691, 0.369, 0.0972], ["O", 0.7207, 0.3246, 0.9887], ["O", 0.1707, 0.8785, 0.0793]]}, "run_times": ["r²SCAN and HSE06 on the channel's crystal in our DFT code (4 atoms): 11 s on 16 vCPUs (Intel Xeon).", "melt and quench of the insulator on the channel with PET-MAD, 10 runs (302 atoms): 1,101 to 1,780 s each on 16 vCPUs (AMD EPYC, Intel Xeon).", "r²SCAN relaxation of the stack in our DFT code, 10 runs (392 atoms): 353 to 1,156 s each on 16 vCPUs (AMD EPYC, Intel Xeon).", "melt, quench and vibrations of the glass with PET-MAD, on its energy's gradient, 6 runs (120 atoms): 3,645 to 3,786 s each on 4 vCPUs (AMD EPYC).", "r²SCAN relaxation of the glass in our DFT code, 6 runs (120 atoms): 88 to 318 s each on 16 vCPUs (AMD EPYC).", "levels of the glass in our DFT code, once with HSE06 and twice with dielectric-dependent PBE0, 6 runs (120 atoms): 152 to 267 s each on 16 vCPUs (AMD EPYC, Intel Xeon)."]}